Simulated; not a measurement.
{"film": "amorphous SrTiO₃", "gas": "H₂O", "bond": "Ti–O", "reaction": "Ti–O + H₂O → Ti–OH + H–O", "method": "Plane-wave PAW DFT in VASP 6.6.1, at Γ, in fixed periodic cells with one molecule and no spin. The learned potential PET-MAD, with D3(BJ), proposed paths from each bond's roomiest sides, chose the bonds that DFT repeats, and chose the optimiser's steps. r²SCAN+rVV10 converged every minimum and saddle on its own forces at 400 eV, and relaxed down both sides of each saddle. Vibrations, and the energies that an outcome or a doubt quotes, are also at those settings. The other energies are single points at those structures, at 600 eV and with harder PAW datasets for most non-metals, in r²SCAN+rVV10, r²SCAN, rev-vdW-DF2 and PBE0-D3(BJ), of which the last three may prefer other structures. The top and the products were also tried as a triplet and with opposed spins, in r²SCAN+rVV10.", "cells": "The film is modelled by 6 periodic cells, with no surface, which were chosen from 8 for a low energy and a wide gap. First the learned potential PET-MAD-S 1.6 quenched them from the melt at a median of about 60 K/ps, with springs to keep hot anions from pairing. r²SCAN, in an earlier build of our DFT code, then aged each by keeping whichever of over 100 local disturbances lowered it, and r²SCAN+rVV10 relaxed it to zero stress. This record uses 3 of them, with their atoms relaxed again in VASP.", "atoms_in_a_cell": {"O": 63, "Sr": 21, "Ti": 21}, "check_against_measurements": "These reactions missed our check against the literature, which is thin, and covers only H₂O and H₂ at Si–O, Ge–O, Si–Si and Si–N. With zero-point energies, r²SCAN+rVV10's lowest energies of reaction were 0.5 to 1.6 eV under four measured enthalpies, in silica, a sodium silicate and amorphous silicon, with one sign right. That mean error of 1.1 eV, or 530% of their size, misses both our first mark of 35% and the looser 0.3 eV that replaced it. Looking afterwards, we found each measured value between our lowest and typical ones, so these quickly made cells' most strained bonds are probably weaker than those that such measurements see. Only two of three measured orders were right, as H₂ came out harder to free from silicon than from its nitride. Two barriers met their mark of 25% on average, which says little: H₂'s release from silicon was 36% too high, and SiO₂'s typical barrier for H₂O matched a value that a model only extrapolates from the growth of cracks.", "known_errors": "In 14 such reactions of small molecules, all four functionals put the top too low against CCSD(T), by 0.16 to 0.23 eV on average (12 to 18%). So their agreement doesn't bound the error, and a rate may be 10³ to 10⁴ times too high at 25 °C, though tunnelling would raise the true one. Their energies of reaction were 0.03 to 0.05 eV off (4 to 8%). At 26 bonds in films, none of them a sulphide or selenide, our second DFT code agreed in r²SCAN+rVV10 to about 0.01 eV (1 to 2%). So did a 2×2×2 mesh, but for In₂O₃ and silicon's Si–Si, where it was 0.05 to 0.08 eV higher (3 to 13%). The search can miss the molecule's lowest pose near a bond, which leaves a barrier too low. The rest is by the learned potential. In a cell twice as wide, tops moved by 0.05 eV on average (3%) and products by 0.08 eV (13%), mostly down. The choice of random bonds leaves a typical value unsure by about 0.2 eV (11% of a top, and 27% of an energy of reaction), and a lowest value depends on these cells' few most strained bonds. The search is less sure in a film with a metal. In three of six such cases, twice the effort found a top or products 0.3 to 0.4 eV lower (about half the lowest values' mean size). It moved medians by up to 0.4 eV (45% of their mean size) for H₂O, and by up to 1.9 eV (160%) for HBr in Al₂O₃, so a large molecule's typical values in a dense film mean little.", "definitions": "The molecule H–Y splits across one of the film's bonds M–X, to give M–Y and X–H. Here M is Ti, X is O, and Y is the molecule's O. At a metal, Y usually ends among several cations, of which M is only one and needn't be the nearest, so a film's different bonds can give much the same products. Energies over the free gas include the strain of making room in a cell of fixed volume, which a surface would spare, and which can outweigh the bonds' own energies in a dense film or for a large molecule. The molecule reacts alone, inside the film. A second molecule, a surface, a charge or a radical can lower the barrier greatly. Other reactions, as where H goes to an atom that isn't bonded to M, weren't searched, and may be easier or end lower. These products too may lie lower once they have moved further apart. The top is the path's highest saddle, and the barrier counts from the lowest minimum found before it, which is usually the intact molecule near the bond or bound to M. Its way through the film to that minimum isn't included, and may be the slower step. The potential also proposed other forms of the molecule and of the products near the path's two ends, and the ways between those and the path weren't followed. The energy of reaction is that of the products' lowest form found. Where the film relaxed lower once the gas was taken away, energies count from that. Rates are for one bond, by harmonic transition-state theory, with no tunnelling or back reaction. Only the molecule, M, X and X's own H vibrate, none more softly than 60 cm⁻¹. A prefactor goes with the barrier as given, and so holds the zero-point term. The rate at 1 bar is the rate once there times the chance that a molecule is there, in equilibrium with an ideal gas, and free energies have each gas at 1 bar. The film needn't last at these temperatures.", "search": "The cells have 318 such bonds. The potential searched 24 at random, and 24 more whose tops or products were their cell's lowest in a quicker look at the rest. At the random ones it found a saddle at 14, the molecule splitting at another bond first at 4, the molecule falling apart once it was put there at 3, other bonds reacting too or instead at 2 and no path at 1. Those counts aren't DFT's. At each bond with a barrier the potential then tried eight more poses of the intact molecule, and any in which the film had moved far or settled was passed over. DFT relaxed the lowest if it looked likely to add at least 0.08 eV and a tenth to the barrier, beyond any lasting change of the film at the path's start. ", "summary_eV": {"the lowest top over the free gas": {"r²SCAN+rVV10": -0.64, "r²SCAN": -0.4, "rev-vdW-DF2": -0.36, "PBE0-D3(BJ)": -0.64, "note": "Of the 7 bonds studied, the molecule splits at another bond first at 1. By the potential, the molecule splits at another bond first at 4 of 24 random bonds, so it may have easier ways to react. M and X stay bonded. The path's own end is only 0.01 eV under its top, so the way on to the products' lowest form may pass higher."}, "the barrier at the bond with the lowest top": {"rev-vdW-DF2": 0.34, "PBE0-D3(BJ)": 0.27, "note": "Of the 7 bonds studied, the molecule splits at another bond first at 1. By the potential, the molecule splits at another bond first at 4 of 24 random bonds, so it may have easier ways to react. M and X stay bonded. The path's own end is only 0.01 eV under its top, so the way on to the products' lowest form may pass higher."}, "the lowest energy of reaction": {"r²SCAN+rVV10": -1.39, "r²SCAN": -1.14, "rev-vdW-DF2": -1.15, "PBE0-D3(BJ)": -1.38, "note": "M and X stay bonded."}, "a typical top over the free gas": {"r²SCAN+rVV10": 0.54, "r²SCAN": 0.79, "rev-vdW-DF2": 0.74, "PBE0-D3(BJ)": 0.63, "note": "It's over 3 bonds. M and X stay bonded at 2 of them. A doubt at one of them: The path's own end is only 0.05 eV under its top, so the way on to the products' lowest form may pass higher."}, "a typical barrier": {"note": "None is given at a metal, where it would mostly measure dragging a bound molecule from another cation to a crowded bond."}, "a typical energy of reaction": {"r²SCAN+rVV10": -0.26, "r²SCAN": 0.0, "rev-vdW-DF2": -0.03, "PBE0-D3(BJ)": -0.17, "note": "It's over 3 bonds. M and X stay bonded at 2 of them."}}, "methods_agree_on": {"the sign of the lowest energy of reaction": true, "the sign of a typical energy of reaction": true, "the order of the bonds' tops": true, "the order of their energies of reaction": true}, "bonds": [{"cell": 1, "atoms_M_and_X": [100, 10], "chosen_for": "a low top", "outcome": "The path has one saddle. The molecule rests on another atom than M, and the barrier includes its move from there, where it may split more easily. M and X stay bonded in the products.", "over_the_free_gas_and_the_bare_film_eV": {"before the top": {"r²SCAN+rVV10": -0.63, "r²SCAN": -0.39, "rev-vdW-DF2": -0.43, "PBE0-D3(BJ)": -0.55}, "top": {"r²SCAN+rVV10": -0.5, "r²SCAN": -0.25, "rev-vdW-DF2": -0.29, "PBE0-D3(BJ)": -0.41}, "products": {"r²SCAN+rVV10": -1.05, "r²SCAN": -0.81, "rev-vdW-DF2": -0.84, "PBE0-D3(BJ)": -0.95}}, "barrier_eV": {"r²SCAN+rVV10": 0.14, "r²SCAN": 0.14, "rev-vdW-DF2": 0.14, "PBE0-D3(BJ)": 0.15}, "r²SCAN+rVV10": {"zero-point_energies_to_add_eV": {"before the top": 0.1, "top": 0.0, "products": 0.11}, "top's_imaginary_wavenumber_with_the_rest_of_the_film_held_per_cm": 620, "bare_film": {"M's_neighbours_Å": "O 1.76, O 1.80, O 1.94, O 1.99, O 2.17", "X's_neighbours_Å": "Ti 1.76, Sr 2.44, Sr 2.70", "angles_at_X_from_M_degrees": [96, 141], "distances_Å": {"M–X": 1.76}, "Bader_charges": {"M": 2.22, "X": -1.22}, "gap_at_Γ_eV": {"r²SCAN+rVV10": 3.48, "PBE0-D3(BJ)": 5.5}}, "before the top": {"distances_Å": {"M–X": 1.78, "M–Y": 2.88, "Y–H": 1.0, "X–H": 1.71}, "Bader_charges": {"M": 2.22, "X": -1.24, "Y": -1.4, "H": 0.66}, "Y's_neighbours_Å": "H 1.00, H 1.03, Ti 2.41, Sr 2.53, Sr 2.86, Sr 3.12", "other_bonds_changed": {"made": {"Sr–O(Y)": 2}}, "gap_at_Γ_eV": {"r²SCAN+rVV10": 3.53, "PBE0-D3(BJ)": 5.56}}, "top": {"distances_Å": {"M–X": 1.84, "M–Y": 2.83, "Y–H": 1.24, "X–H": 1.2}, "Bader_charges": {"M": 2.24, "X": -1.27, "Y": -1.39, "H": 0.62}, "other_bonds_changed": {"made": {"Sr–O(Y)": 2, "Ti–O(Y)": 1}}, "gap_at_Γ_eV": {"r²SCAN+rVV10": 3.54, "PBE0-D3(BJ)": 5.56}}, "products": {"distances_Å": {"M–X": 2.09, "M–Y": 2.11, "Y–H": 2.53, "X–H": 0.98}, "Bader_charges": {"M": 2.28, "X": -1.34, "Y": -1.38, "H": 0.6}, "Y's_neighbours_Å": "H 0.98, Ti 2.11, Sr 2.51, Sr 2.71", "other_bonds_changed": {"made": {"Sr–O(Y)": 2}}, "gap_at_Γ_eV": {"r²SCAN+rVV10": 3.5, "PBE0-D3(BJ)": 5.53}}, "atoms_about_M_at_the_top_Å": "Ti(M) 0.00 0.00 0.00; O 1.44 0.99 0.44; O(X) 0.35 -0.46 -1.74; O -1.10 1.51 -0.18; O -1.65 -0.80 0.67; O 0.78 -1.90 0.73; H(H) -0.82 -0.45 -2.01; O(Y) -2.05 -0.34 -1.91; Ti -2.98 0.52 0.01; Sr -1.32 2.24 -2.53; Sr -2.57 -2.53 -0.80; H -2.47 -0.07 -2.77; Sr 1.15 -2.42 -3.13; O -4.29 -0.70 -0.27; O -0.83 -1.29 -4.53; O -3.13 0.69 -3.95", "rates": {"25 °C": {"log10_prefactor_per_s": 14.4, "log10_rate_once_there_per_s": 12.1, "log10_rate_at_1_bar_per_s": 12.1, "its_range_over_the_methods": [9.3, 12.1], "free_energy_of_reaction_eV": -0.49}, "400 °C": {"log10_prefactor_per_s": 13.6, "log10_rate_once_there_per_s": 12.6, "log10_rate_at_1_bar_per_s": 8.3, "its_range_over_the_methods": [6.5, 8.3], "free_energy_of_reaction_eV": 0.15}, "900 °C": {"log10_prefactor_per_s": 13.4, "log10_rate_once_there_per_s": 12.8, "log10_rate_at_1_bar_per_s": 6.7, "its_range_over_the_methods": [5.7, 6.7], "free_energy_of_reaction_eV": 0.96}}}}, {"cell": 2, "atoms_M_and_X": [89, 44], "chosen_for": "being typical", "outcome": "The path has one saddle. The barrier counts from another minimum of the molecule's, which lies 0.55 eV under the path's start. The molecule rests on another atom than M, and the barrier includes its move from there, where it may split more easily. The products' lowest form is 0.44 eV under the path's own end. M and X stay bonded in the products.", "over_the_free_gas_and_the_bare_film_eV": {"before the top": {"r²SCAN+rVV10": -0.53, "r²SCAN": -0.28, "rev-vdW-DF2": -0.3, "PBE0-D3(BJ)": -0.49}, "top": {"r²SCAN+rVV10": 0.73, "r²SCAN": 0.99, "rev-vdW-DF2": 0.9, "PBE0-D3(BJ)": 0.84}, "products": {"r²SCAN+rVV10": -0.23, "r²SCAN": 0.03, "rev-vdW-DF2": -0.01, "PBE0-D3(BJ)": -0.15}}, "barrier_eV": {"r²SCAN+rVV10": 1.26, "r²SCAN": 1.27, "rev-vdW-DF2": 1.2, "PBE0-D3(BJ)": 1.33}, "r²SCAN+rVV10": {"zero-point_energies_to_add_eV": {"before the top": 0.09, "top": 0.03, "products": 0.08}, "top's_imaginary_wavenumber_with_the_rest_of_the_film_held_per_cm": 241, "bare_film": {"M's_neighbours_Å": "O 1.74, O 1.83, O 1.93, O 1.97, O 2.08", "X's_neighbours_Å": "Ti 1.83, Ti 2.05, Sr 2.50, Sr 2.62", "angles_at_X_from_M_degrees": [90, 94, 129], "distances_Å": {"M–X": 1.83}, "Bader_charges": {"M": 2.18, "X": -1.27}, "gap_at_Γ_eV": {"r²SCAN+rVV10": 3.64, "PBE0-D3(BJ)": 5.65}}, "before the top": {"distances_Å": {"M–X": 1.82, "M–Y": 4.38, "Y–H": 0.99, "X–H": 3.84}, "Bader_charges": {"M": 2.18, "X": -1.27, "Y": -1.36, "H": 0.65}, "Y's_neighbours_Å": "H 0.99, H 1.06, Ti 2.39, Sr 2.49, Sr 2.59", "other_bonds_changed": {"made": {"Sr–O(Y)": 2}}, "gap_at_Γ_eV": {"r²SCAN+rVV10": 3.59, "PBE0-D3(BJ)": 5.63}}, "top": {"distances_Å": {"M–X": 2.01, "M–Y": 2.33, "Y–H": 1.1, "X–H": 1.35}, "Bader_charges": {"M": 2.22, "X": -1.29, "Y": -1.35, "H": 0.61}, "other_bonds_changed": {"made": {"O–Sr": 4, "O–Ti": 1, "Sr–O(Y)": 2}, "parted": {"O–Sr": 3, "O(X)–Sr": 1}}, "gap_at_Γ_eV": {"r²SCAN+rVV10": 3.41, "PBE0-D3(BJ)": 5.42}}, "products": {"distances_Å": {"M–X": 2.1, "M–Y": 2.0, "Y–H": 3.71, "X–H": 1.03}, "Bader_charges": {"M": 2.28, "X": -1.36, "Y": -1.33, "H": 0.62}, "Y's_neighbours_Å": "H 0.99, Ti 2.00, Sr 2.31, Sr 2.54", "other_bonds_changed": {"made": {"O–Sr": 4, "O–Ti": 1, "Sr–O(Y)": 2}, "parted": {"O–Sr": 3, "O(X)–Sr": 1}}, "gap_at_Γ_eV": {"r²SCAN+rVV10": 3.46, "PBE0-D3(BJ)": 5.48}}, "atoms_about_M_at_the_top_Å": "Ti(M) 0.00 0.00 0.00; O 0.42 -1.72 -0.31; O 1.79 0.46 -0.31; O 0.07 0.27 1.89; O(X) -1.62 1.18 0.21; H(H) -1.99 -0.09 0.51; O -0.05 0.18 -2.05; O(Y) -1.96 -1.19 0.45; H -1.69 -1.65 1.29; Ti 1.85 -1.13 -1.70; Ti -1.15 1.72 2.05; Sr -1.47 -2.43 -1.78; O -0.10 3.12 1.77; O -3.06 0.47 2.65; Sr -3.03 2.24 -1.55; O -1.52 -2.64 2.77; Sr -4.31 -0.75 0.82; O -4.49 1.83 0.43; O -4.14 -2.44 -1.03", "rates": {"25 °C": {"log10_prefactor_per_s": 13.6, "log10_rate_once_there_per_s": -7.7, "log10_rate_at_1_bar_per_s": -8.1, "its_range_over_the_methods": [-12.3, -8.1], "free_energy_of_reaction_eV": 0.3}, "400 °C": {"log10_prefactor_per_s": 13.3, "log10_rate_once_there_per_s": 3.8, "log10_rate_at_1_bar_per_s": -1.2, "its_range_over_the_methods": [-3.1, -1.2], "free_energy_of_reaction_eV": 0.94}, "900 °C": {"log10_prefactor_per_s": 13.1, "log10_rate_once_there_per_s": 7.7, "log10_rate_at_1_bar_per_s": 1.2, "its_range_over_the_methods": [0.1, 1.2], "free_energy_of_reaction_eV": 1.76}}}}, {"cell": 2, "atoms_M_and_X": [99, 48], "chosen_for": "a low top", "outcome": "The path has one saddle. The molecule rests on another atom than M, and the barrier includes its move from there, where it may split more easily. With the rest of the film held, the reacting atoms have no unstable vibration at the top, so their softest stands in for it, and any rate is rougher. The products' lowest form is 0.16 eV under the path's own end. M and X stay bonded in the products.", "over_the_free_gas_and_the_bare_film_eV": {"before the top": {"r²SCAN": -0.69, "rev-vdW-DF2": -0.7, "PBE0-D3(BJ)": -0.91}, "top": {"r²SCAN+rVV10": -0.64, "r²SCAN": -0.4, "rev-vdW-DF2": -0.36, "PBE0-D3(BJ)": -0.64}, "products": {"r²SCAN+rVV10": -0.81, "r²SCAN": -0.57, "rev-vdW-DF2": -0.54, "PBE0-D3(BJ)": -0.84}}, "barrier_eV": {"rev-vdW-DF2": 0.34, "PBE0-D3(BJ)": 0.27}, "r²SCAN+rVV10": {"zero-point_energies_to_add_eV": {"before the top": 0.1, "top": 0.09, "products": 0.12}, "bare_film": {"M's_neighbours_Å": "O 1.80, O 1.83, O 1.89, O 1.92, O 2.20", "X's_neighbours_Å": "Ti 1.80, Sr 2.47, Sr 2.67, Sr 2.87", "angles_at_X_from_M_degrees": [100, 100, 106], "distances_Å": {"M–X": 1.8}, "Bader_charges": {"M": 2.22, "X": -1.27}, "gap_at_Γ_eV": {"r²SCAN+rVV10": 3.64, "PBE0-D3(BJ)": 5.65}}, "before the top": {"distances_Å": {"M–X": 1.83, "M–Y": 3.05, "Y–H": 1.0, "X–H": 1.59}, "Bader_charges": {"M": 2.23, "X": -1.29, "Y": -1.38, "H": 0.64}, "Y's_neighbours_Å": "H 1.00, H 1.04, Sr 2.48, Sr 2.55, Sr 2.93", "other_bonds_changed": {"made": {"Sr–O(Y)": 3}}, "gap_at_Γ_eV": {"r²SCAN+rVV10": 3.62, "PBE0-D3(BJ)": 5.6}}, "top": {"distances_Å": {"M–X": 2.03, "M–Y": 2.33, "Y–H": 1.81, "X–H": 0.98}, "Bader_charges": {"M": 2.29, "X": -1.34, "Y": -1.36, "H": 0.6}, "other_bonds_changed": {"made": {"Sr–O(Y)": 3}, "parted": {"O–Sr": 1}}, "gap_at_Γ_eV": {"r²SCAN+rVV10": 3.44, "PBE0-D3(BJ)": 5.44}}, "products": {"distances_Å": {"M–X": 2.02, "M–Y": 2.13, "Y–H": 3.53, "X–H": 0.98}, "Bader_charges": {"M": 2.31, "X": -1.33, "Y": -1.34, "H": 0.59}, "Y's_neighbours_Å": "H 0.98, Ti 2.13, Sr 2.50, Sr 2.51, Sr 2.78", "other_bonds_changed": {"made": {"Sr–O(Y)": 3}, "parted": {"O–Sr": 2}}, "gap_at_Γ_eV": {"r²SCAN+rVV10": 3.54, "PBE0-D3(BJ)": 5.55}}, "atoms_about_M_at_the_top_Å": "Ti(M) 0.00 0.00 0.00; O -0.10 1.74 0.46; O 0.15 -0.84 1.66; O 1.85 -0.21 -0.41; O(X) -0.53 -1.45 -1.32; O -2.10 0.09 0.25; H(H) -0.12 -0.98 -2.08; O(Y) 0.16 0.81 -2.18; Ti -2.08 1.48 1.48; H -0.36 1.53 -2.59; Sr 1.58 2.61 -1.28; Sr -2.38 0.16 -2.34; Sr 2.27 -2.42 -2.07; Sr -2.47 -3.03 -0.58; O -2.11 2.70 -2.61; O 0.64 -1.96 -3.89; O -0.46 -4.01 -2.00; Ti -0.85 -2.91 -3.50; Sr 1.51 0.31 -4.47; O -2.37 -1.91 -3.67; O -0.87 1.26 -4.70", "rates": {"25 °C": {"log10_prefactor_per_s": 13.0, "log10_rate_once_there_per_s": 8.0, "log10_rate_at_1_bar_per_s": 8.0, "its_range_over_the_methods": [7.2, 8.3], "free_energy_of_reaction_eV": -0.25}, "400 °C": {"log10_prefactor_per_s": 13.2, "log10_rate_once_there_per_s": 11.0, "log10_rate_at_1_bar_per_s": 8.8, "its_range_over_the_methods": [6.7, 8.8], "free_energy_of_reaction_eV": 0.38}, "900 °C": {"log10_prefactor_per_s": 13.4, "log10_rate_once_there_per_s": 12.1, "log10_rate_at_1_bar_per_s": 7.1, "its_range_over_the_methods": [5.9, 7.1], "free_energy_of_reaction_eV": 1.18}}}, "doubts": ["Some of these results are doubtful; see the notes after them."], "notes_on_the_results": {"doubts": ["The path's own end is only 0.01 eV under its top, so the way on to the products' lowest form may pass higher."]}}, {"cell": 2, "atoms_M_and_X": [102, 38], "chosen_for": "low products", "outcome": "The path has one saddle. M and X stay bonded in the products.", "over_the_free_gas_and_the_bare_film_eV": {"before the top": {"r²SCAN+rVV10": -0.03, "r²SCAN": 0.22, "rev-vdW-DF2": 0.15, "PBE0-D3(BJ)": -0.02}, "top": {"r²SCAN+rVV10": 0.42, "r²SCAN": 0.67, "rev-vdW-DF2": 0.59, "PBE0-D3(BJ)": 0.45}, "products": {"r²SCAN+rVV10": -1.39, "r²SCAN": -1.14, "rev-vdW-DF2": -1.15, "PBE0-D3(BJ)": -1.38}}, "barrier_eV": {"r²SCAN+rVV10": 0.46, "r²SCAN": 0.45, "rev-vdW-DF2": 0.44, "PBE0-D3(BJ)": 0.47}, "r²SCAN+rVV10": {"zero-point_energies_to_add_eV": {"before the top": 0.12, "top": -0.01, "products": 0.1}, "top's_imaginary_wavenumber_with_the_rest_of_the_film_held_per_cm": 763, "bare_film": {"M's_neighbours_Å": "O 1.77, O 1.84, O 1.96, O 1.98, O 1.98", "X's_neighbours_Å": "Ti 1.83, Ti 1.96, Sr 2.46", "angles_at_X_from_M_degrees": [103, 121], "distances_Å": {"M–X": 1.96}, "Bader_charges": {"M": 2.22, "X": -1.25}, "gap_at_Γ_eV": {"r²SCAN+rVV10": 3.64, "PBE0-D3(BJ)": 5.65}}, "before the top": {"distances_Å": {"M–X": 1.99, "M–Y": 2.5, "Y–H": 0.98, "X–H": 2.39}, "Bader_charges": {"M": 2.2, "X": -1.28, "Y": -1.35, "H": 0.64}, "Y's_neighbours_Å": "H 0.98, H 1.00, Ti 2.50, Sr 2.54, Sr 2.78", "other_bonds_changed": {"made": {"Sr–O(Y)": 2}}, "gap_at_Γ_eV": {"r²SCAN+rVV10": 3.61, "PBE0-D3(BJ)": 5.6}}, "top": {"distances_Å": {"M–X": 2.14, "M–Y": 2.44, "Y–H": 1.26, "X–H": 1.2}, "Bader_charges": {"M": 2.19, "X": -1.32, "Y": -1.35, "H": 0.62}, "other_bonds_changed": {"made": {"Sr–O(Y)": 2}}, "gap_at_Γ_eV": {"r²SCAN+rVV10": 3.62, "PBE0-D3(BJ)": 5.62}}, "products": {"distances_Å": {"M–X": 2.13, "M–Y": 2.31, "Y–H": 3.27, "X–H": 1.0}, "Bader_charges": {"M": 2.27, "X": -1.37, "Y": -1.32, "H": 0.66}, "Y's_neighbours_Å": "H 1.00, Ti 1.97, Ti 2.31, Sr 2.70", "other_bonds_changed": {"made": {"O–Ti": 1, "O–Sr": 1, "Sr–O(Y)": 1, "Ti–O(Y)": 1}, "parted": {"O–Ti": 2, "O–Sr": 1}}, "gap_at_Γ_eV": {"r²SCAN+rVV10": 3.57, "PBE0-D3(BJ)": 5.56}}, "atoms_about_M_at_the_top_Å": "Ti(M) 0.00 0.00 0.00; O 0.57 -1.35 1.02; O 0.20 1.39 1.11; O -1.83 -0.36 0.23; H(H) 1.49 -0.45 -1.44; O(X) 1.91 0.48 -0.82; O -0.72 0.45 -1.98; O(Y) 0.97 -1.58 -1.58; H 0.04 -1.70 -1.85; O -1.79 -2.54 -1.66; Sr 2.12 2.81 0.30; Ti 3.68 -0.17 -0.55; Sr 2.27 -3.11 0.12; O 3.70 -1.44 -1.75; O 0.70 -4.49 -1.43; Sr 2.21 -2.70 -3.38", "rates": {"25 °C": {"log10_prefactor_per_s": 14.8, "log10_rate_once_there_per_s": 7.1, "log10_rate_at_1_bar_per_s": -2.0, "its_range_over_the_methods": [-6.2, -2.0], "free_energy_of_reaction_eV": -0.83}, "400 °C": {"log10_prefactor_per_s": 13.8, "log10_rate_once_there_per_s": 10.4, "log10_rate_at_1_bar_per_s": 1.6, "its_range_over_the_methods": [-0.2, 1.6], "free_energy_of_reaction_eV": -0.18}, "900 °C": {"log10_prefactor_per_s": 13.5, "log10_rate_once_there_per_s": 11.6, "log10_rate_at_1_bar_per_s": 3.1, "its_range_over_the_methods": [2.0, 3.1], "free_energy_of_reaction_eV": 0.65}}}}, {"cell": 3, "atoms_M_and_X": [90, 3], "chosen_for": "being typical", "outcome": "The path has one saddle. The molecule rests on another atom than M, and the barrier includes its move from there, where it may split more easily. With the rest of the film held, the reacting atoms have no unstable vibration at the top, so their softest stands in for it, and any rate is rougher. The products' lowest form is 0.67 eV under the path's own end. M and X are still bonded at the path's end, so any barrier to their parting isn't included.", "over_the_free_gas_and_the_bare_film_eV": {"before the top": {"r²SCAN+rVV10": 0.0, "r²SCAN": 0.25, "rev-vdW-DF2": 0.21, "PBE0-D3(BJ)": 0.09}, "top": {"r²SCAN+rVV10": 0.39, "r²SCAN": 0.65, "rev-vdW-DF2": 0.61, "PBE0-D3(BJ)": 0.55}, "products": {"r²SCAN+rVV10": -0.37, "r²SCAN": -0.11, "rev-vdW-DF2": -0.15, "PBE0-D3(BJ)": -0.25}}, "barrier_eV": {"r²SCAN+rVV10": 0.39, "r²SCAN": 0.4, "rev-vdW-DF2": 0.4, "PBE0-D3(BJ)": 0.46}, "r²SCAN+rVV10": {"zero-point_energies_to_add_eV": {"before the top": 0.09, "top": 0.01, "products": 0.11}, "bare_film": {"M's_neighbours_Å": "O 1.78, O 1.79, O 1.80, O 1.87", "X's_neighbours_Å": "Ti 1.86, Ti 1.87, Sr 2.63, Sr 3.13", "angles_at_X_from_M_degrees": [89, 91, 136], "distances_Å": {"M–X": 1.87}, "Bader_charges": {"M": 2.14, "X": -1.27}, "gap_at_Γ_eV": {"r²SCAN+rVV10": 3.28, "PBE0-D3(BJ)": 5.25}}, "before the top": {"distances_Å": {"M–X": 1.9, "M–Y": 3.2, "Y–H": 0.99, "X–H": 1.68}, "Bader_charges": {"M": 2.14, "X": -1.3, "Y": -1.38, "H": 0.63}, "Y's_neighbours_Å": "H 0.99, H 1.05, Sr 2.54, Sr 2.67, Sr 3.09, Sr 3.14", "other_bonds_changed": {"made": {"O–Sr": 2, "Sr–O(Y)": 2}, "parted": {"O–Sr": 2}}, "gap_at_Γ_eV": {"r²SCAN+rVV10": 3.25, "PBE0-D3(BJ)": 5.23}}, "top": {"distances_Å": {"M–X": 2.04, "M–Y": 2.41, "Y–H": 1.28, "X–H": 1.12}, "Bader_charges": {"M": 2.14, "X": -1.32, "Y": -1.39, "H": 0.62}, "other_bonds_changed": {"made": {"O–Sr": 1, "Sr–O(Y)": 3}, "parted": {"O–Sr": 1}}, "gap_at_Γ_eV": {"r²SCAN+rVV10": 3.28, "PBE0-D3(BJ)": 5.25}}, "products": {"distances_Å": {"M–X": 2.46, "M–Y": 1.96, "Y–H": 3.21, "X–H": 0.97}, "Bader_charges": {"M": 2.17, "X": -1.32, "Y": -1.36, "H": 0.62}, "Y's_neighbours_Å": "H 0.99, Ti 1.96, Sr 2.46, Sr 2.75", "other_bonds_changed": {"made": {"O–Ti": 2, "O–Sr": 2, "Sr–O(Y)": 2}, "parted": {"O(X)–Sr": 1, "O–Sr": 2}}, "gap_at_Γ_eV": {"r²SCAN+rVV10": 3.41, "PBE0-D3(BJ)": 5.39}}, "atoms_about_M_at_the_top_Å": "Ti(M) 0.00 0.00 0.00; O 1.25 1.26 -0.12; O -0.51 0.10 1.70; O -1.54 0.35 -0.88; O(X) 1.37 -1.50 0.15; H(H) 0.43 -2.11 -0.02; O(Y) -0.77 -2.24 -0.44; H -1.49 -2.54 0.18; Sr 0.73 -2.17 -2.62; Sr 3.58 -0.14 -0.42; Ti 2.22 -2.70 1.41; Sr -3.35 -1.40 -1.06; O 1.48 -2.16 2.95; O -2.65 -3.04 1.08; O 1.02 -4.18 1.33; O 2.89 -3.64 -0.36; O 3.99 -2.03 1.30; O -0.55 -4.24 -2.48; Sr -0.76 -4.92 -0.20", "rates": {"25 °C": {"log10_prefactor_per_s": 13.9, "log10_rate_once_there_per_s": 7.3, "log10_rate_at_1_bar_per_s": -2.0, "its_range_over_the_methods": [-6.3, -2.0], "free_energy_of_reaction_eV": 0.19}, "400 °C": {"log10_prefactor_per_s": 13.3, "log10_rate_once_there_per_s": 10.4, "log10_rate_at_1_bar_per_s": 1.4, "its_range_over_the_methods": [-0.5, 1.4], "free_energy_of_reaction_eV": 0.82}, "900 °C": {"log10_prefactor_per_s": 13.2, "log10_rate_once_there_per_s": 11.5, "log10_rate_at_1_bar_per_s": 2.7, "its_range_over_the_methods": [1.6, 2.7], "free_energy_of_reaction_eV": 1.62}}}, "doubts": ["Some of these results are doubtful; see the notes after them."], "notes_on_the_results": {"doubts": ["The path's own end is only 0.05 eV under its top, so the way on to the products' lowest form may pass higher."]}}, {"cell": 3, "atoms_M_and_X": [98, 2], "chosen_for": "a low top", "outcome": "By DFT, the molecule splits at another bond first, so only these products are given, as DFT relaxed them from the potential's. M and X stay bonded in the products.", "over_the_free_gas_and_the_bare_film_eV": {"products": {"r²SCAN+rVV10": -1.02, "r²SCAN": -0.75, "rev-vdW-DF2": -0.76, "PBE0-D3(BJ)": -0.9}}, "r²SCAN+rVV10": {"zero-point_energies_to_add_eV": {"products": 0.1}, "bare_film": {"M's_neighbours_Å": "O 1.80, O 1.86, O 1.91, O 1.93, O 2.07", "X's_neighbours_Å": "Ti 1.80, Sr 2.48, Sr 2.48, Sr 2.77", "angles_at_X_from_M_degrees": [94, 105, 156], "distances_Å": {"M–X": 1.8}, "Bader_charges": {"M": 2.25, "X": -1.27}, "gap_at_Γ_eV": {"r²SCAN+rVV10": 3.28, "PBE0-D3(BJ)": 5.25}}, "products": {"distances_Å": {"M–X": 2.17, "M–Y": 2.06, "Y–H": 2.73, "X–H": 0.99}, "Bader_charges": {"M": 2.31, "X": -1.38, "Y": -1.34, "H": 0.61}, "Y's_neighbours_Å": "H 0.98, Ti 2.06, Sr 2.43, Sr 2.66", "other_bonds_changed": {"made": {"O–Sr": 2, "O–Ti": 2, "Sr–O(Y)": 2}, "parted": {"O–Ti": 1, "O–Sr": 1}}, "gap_at_Γ_eV": {"r²SCAN+rVV10": 3.54, "PBE0-D3(BJ)": 5.52}}, "atoms_about_M_in_the_products_Å": "Ti(M) 0.00 0.00 0.00; O 0.56 -0.57 -1.67; O -0.93 -1.64 0.38; O 1.81 -0.49 0.51; O -1.63 0.71 -0.83; O(Y) 0.85 1.85 0.29; O(X) -0.69 0.39 2.02; H(H) 0.21 0.25 2.41; H 0.20 2.57 0.19; Ti 2.53 -0.90 -1.31; Sr -3.14 0.48 1.46; Sr 1.89 2.52 -1.80; O 1.53 -0.56 3.27; Sr -0.71 -2.15 2.90; Ti 2.42 -1.74 2.20; Sr 3.11 1.48 1.64; O -0.79 3.56 -1.20; O 1.68 2.23 3.61; Sr -0.89 1.86 4.08", "rates": {"25 °C": {"free_energy_of_reaction_eV": -0.46}, "400 °C": {"free_energy_of_reaction_eV": 0.17}, "900 °C": {"free_energy_of_reaction_eV": 0.97}}}}, {"cell": 3, "atoms_M_and_X": [102, 22], "chosen_for": "being typical", "outcome": "The path has one saddle. The molecule rests on another atom than M, and the barrier includes its move from there, where it may split more easily. M and X stay bonded in the products.", "over_the_free_gas_and_the_bare_film_eV": {"before the top": {"r²SCAN+rVV10": -0.73, "r²SCAN": -0.49, "rev-vdW-DF2": -0.51, "PBE0-D3(BJ)": -0.68}, "top": {"r²SCAN+rVV10": 0.49, "r²SCAN": 0.73, "rev-vdW-DF2": 0.7, "PBE0-D3(BJ)": 0.5}, "products": {"r²SCAN+rVV10": -0.17, "r²SCAN": 0.07, "rev-vdW-DF2": 0.08, "PBE0-D3(BJ)": -0.1}}, "barrier_eV": {"r²SCAN+rVV10": 1.22, "r²SCAN": 1.21, "rev-vdW-DF2": 1.21, "PBE0-D3(BJ)": 1.19}, "r²SCAN+rVV10": {"zero-point_energies_to_add_eV": {"before the top": 0.1, "top": 0.04, "products": 0.08}, "top's_imaginary_wavenumber_with_the_rest_of_the_film_held_per_cm": 107, "bare_film": {"M's_neighbours_Å": "O 1.78, O 1.80, O 1.82, O 1.91", "X's_neighbours_Å": "Ti 1.78, Sr 2.42, Sr 2.45, Sr 2.67", "angles_at_X_from_M_degrees": [99, 108, 133], "distances_Å": {"M–X": 1.78}, "Bader_charges": {"M": 2.15, "X": -1.27}, "gap_at_Γ_eV": {"r²SCAN+rVV10": 3.28, "PBE0-D3(BJ)": 5.25}}, "before the top": {"distances_Å": {"M–X": 1.77, "M–Y": 3.73, "Y–H": 1.01, "X–H": 2.94}, "Bader_charges": {"M": 2.15, "X": -1.26, "Y": -1.37, "H": 0.64}, "Y's_neighbours_Å": "H 1.00, H 1.01, Sr 2.56, Sr 2.57, Sr 2.73", "other_bonds_changed": {"made": {"Sr–O(Y)": 3}}, "gap_at_Γ_eV": {"r²SCAN+rVV10": 3.28, "PBE0-D3(BJ)": 5.24}}, "top": {"distances_Å": {"M–X": 1.92, "M–Y": 2.46, "Y–H": 1.42, "X–H": 1.07}, "Bader_charges": {"M": 2.17, "X": -1.34, "Y": -1.38, "H": 0.61}, "other_bonds_changed": {"made": {"O–Sr": 1, "Sr–O(Y)": 2}, "parted": {"O–Sr": 2}}, "gap_at_Γ_eV": {"r²SCAN+rVV10": 3.35, "PBE0-D3(BJ)": 5.33}}, "products": {"distances_Å": {"M–X": 2.01, "M–Y": 2.09, "Y–H": 2.57, "X–H": 1.03}, "Bader_charges": {"M": 2.19, "X": -1.38, "Y": -1.36, "H": 0.62}, "Y's_neighbours_Å": "H 0.98, Ti 2.09, Sr 2.58, Sr 2.65, Sr 2.96", "other_bonds_changed": {"made": {"O–Sr": 2, "Sr–O(Y)": 3}, "parted": {"O–Sr": 3}}, "gap_at_Γ_eV": {"r²SCAN+rVV10": 3.16, "PBE0-D3(BJ)": 5.13}}, "atoms_about_M_at_the_top_Å": "Ti(M) 0.00 0.00 0.00; O 0.92 -0.44 -1.43; O 0.18 -1.57 0.85; O 0.55 1.23 1.35; O(X) -1.91 0.18 -0.06; H(H) -1.62 0.73 -0.93; O(Y) -0.79 1.54 -1.75; H -1.47 2.22 -1.48; Sr -2.11 1.74 1.95; Sr -2.85 -1.98 -0.65; Sr -0.27 -0.25 -3.83; O -2.56 -0.64 -2.82; O -2.53 3.16 -0.72; Sr 0.40 3.71 -1.82; Sr -3.99 1.12 -1.68", "rates": {"25 °C": {"log10_prefactor_per_s": 13.8, "log10_rate_once_there_per_s": -6.8, "log10_rate_at_1_bar_per_s": -6.8, "its_range_over_the_methods": [-8.0, -6.2], "free_energy_of_reaction_eV": 0.37}, "400 °C": {"log10_prefactor_per_s": 13.4, "log10_rate_once_there_per_s": 4.3, "log10_rate_at_1_bar_per_s": 0.6, "its_range_over_the_methods": [-1.1, 0.6], "free_energy_of_reaction_eV": 1.01}, "900 °C": {"log10_prefactor_per_s": 13.3, "log10_rate_once_there_per_s": 8.0, "log10_rate_at_1_bar_per_s": 2.4, "its_range_over_the_methods": [1.3, 2.4], "free_energy_of_reaction_eV": 1.82}}}}], "run_times": ["r²SCAN+rVV10 relaxation of the film alone, in VASP, 3 runs (105 atoms): 381 to 503 s each on 16 vCPUs (AMD EPYC, Intel Xeon).", "a search for the reaction's paths with the learned potential PET-MAD and D3(BJ), 3 runs (108 atoms): 4,400 to 6,944 s each on 8 vCPUs (AMD EPYC, Intel Xeon).", "r²SCAN+rVV10 search for the saddle and its two sides, in VASP, with the learned potential PET-MAD choosing the steps, 7 runs (108 atoms): 2,061 to 12,377 s each on 16 vCPUs (AMD EPYC).", "r²SCAN+rVV10 relaxation of the products, in VASP, with the learned potential PET-MAD choosing the steps, 7 runs (108 atoms): 379 to 1,002 s each on 16 vCPUs (AMD EPYC, Intel Xeon).", "single points in r²SCAN+rVV10, then rev-vdW-DF2, then r²SCAN, then PBE0-D3(BJ), in VASP, 23 runs (3 to 108 atoms): 158 to 9,865 s each on 16 vCPUs (AMD EPYC, Intel Xeon).", "r²SCAN+rVV10 vibrations of the reacting atoms, by finite differences, in VASP, 26 runs (105 to 108 atoms): 1,223 to 4,213 s each on 16 vCPUs (AMD EPYC, Intel Xeon).", "r²SCAN+rVV10 single points with no spin, opposed spins and as a triplet, in VASP, 13 runs (108 atoms): 1,418 to 5,162 s each on 16 vCPUs (AMD EPYC, Intel Xeon).", "r²SCAN+rVV10 relaxation of the film once the gas is taken out, in VASP, with the learned potential PET-MAD choosing the steps, 8 runs (105 atoms): 549 to 1,784 s each on 16 vCPUs (AMD EPYC, Intel Xeon).", "a search for the molecule's other poses with the learned potential PET-MAD and D3(BJ), 6 runs (108 atoms): 77 to 136 s each on 4 vCPUs (AMD EPYC).", "r²SCAN+rVV10 relaxation of the intact molecule, in VASP, with the learned potential PET-MAD choosing the steps (108 atoms): 339 s on 16 vCPUs (AMD EPYC).", "r²SCAN+rVV10 relaxation and vibrations of the free gas, in VASP (3 atoms): 507 s on 16 vCPUs (Intel Xeon)."]}